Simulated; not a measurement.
{"material": "amorphous Co₇₂B₂₈", "nominal_atomic_percent": {"B": 28.0, "Co": 72.0}, "how_its_cells_were_made": "The learned potential PET-OMat-S 1.0 cooled 4 melts of about 100 atoms (starting temperature 2500 to 2700 K) at 68 to 74 K/ps, with its pressure corrected to DFT's, to 45% of their starting temperature, and then to 300 K in a few ps. VASP, in r²SCAN at one k-point, with collinear spin from a ferromagnetic start, then relaxed each glass's atoms and volume at 0 K. So fast a quench leaves more disorder than a real glass has, and the composition may really crystallise or unmix.", "cell": "Number 2 of 4. One cell's values scatter about the glass's.", "atoms_in_the_cell": {"B": 28, "Co": 72}, "structure": {"method": "A learned potential's quench, relaxed in r²SCAN by VASP.", "cubic_cell_side_angstrom": 9.74, "positions_angstrom": {"B": [[2.56, 1.09, 6.13], [6.68, 2.08, 1.9], [1.85, 1.24, 0.59], [1.68, 3.41, 7.75], [2.86, 3.91, 1.02], [9.68, 1.32, 4.33], [8.28, 5.51, 8.75], [7.58, 9.36, 8.64], [3.69, 4.15, 5.15], [3.57, 9.22, 8.65], [7.38, 8.6, 0.56], [5.41, 0.64, 3.92], [4.36, 8.42, 1.7], [6.61, 6.12, 2.73], [2.94, 6.59, 7.34], [0.13, 2.64, 8.02], [5.84, 1.15, 5.7], [4.74, 3.77, 8.26], [0.01, 4.96, 3.8], [4.83, 3.49, 3.94], [4.88, 5.9, 2.4], [1.56, 7.65, 0.9], [6.41, 5.14, 6.2], [5.42, 1.33, 0.51], [5.32, 6.49, 8.96], [9.27, 6.86, 8.02], [9.43, 4.74, 0.56], [7.13, 7.03, 4.2]], "Co": [[5.97, 9.65, 2.03], [4.47, 9.14, 5.39], [5.84, 7.26, 1.05], [6.07, 3.19, 0.24], [3.59, 7.51, 0.06], [8.03, 3.37, 6.57], [3.47, 4.55, 2.81], [1.81, 5.78, 4.14], [2.84, 4.81, 8.65], [1.86, 5.68, 0.93], [7.12, 5.38, 0.61], [7.2, 7.36, 8.54], [9.35, 9.12, 1.21], [5.57, 9.24, 9.27], [1.93, 1.37, 8.09], [1.15, 3.22, 0.09], [7.45, 1.0, 0.34], [8.39, 3.1, 1.57], [6.89, 9.1, 4.47], [2.55, 2.2, 2.21], [4.02, 1.85, 4.82], [8.44, 1.17, 7.68], [9.23, 6.82, 0.36], [7.51, 4.9, 4.53], [0.83, 7.05, 6.33], [7.79, 7.83, 2.45], [6.16, 4.16, 2.49], [9.5, 9.07, 3.89], [1.72, 9.33, 2.15], [3.72, 9.63, 3.19], [4.77, 2.14, 2.34], [4.64, 7.79, 7.56], [8.03, 0.83, 2.84], [4.5, 5.35, 6.85], [0.37, 1.6, 2.25], [1.89, 3.35, 4.39], [0.62, 2.3, 6.1], [8.06, 1.13, 5.45], [8.38, 8.28, 6.26], [6.42, 4.85, 8.17], [0.08, 4.64, 5.68], [8.95, 3.09, 3.95], [9.52, 8.79, 8.3], [1.51, 6.97, 8.64], [8.29, 3.35, 9.01], [3.08, 7.09, 2.53], [0.95, 4.09, 2.33], [6.2, 2.0, 7.95], [6.16, 7.14, 5.92], [1.83, 0.9, 4.26], [3.4, 2.99, 6.94], [2.45, 8.73, 7.02], [9.72, 1.2, 9.59], [4.26, 0.78, 7.27], [3.69, 2.57, 9.5], [0.34, 4.89, 8.14], [0.56, 7.12, 2.58], [5.19, 5.39, 4.44], [4.6, 5.06, 0.52], [1.93, 8.25, 4.4], [3.69, 0.34, 0.77], [5.27, 7.66, 3.49], [9.09, 6.75, 4.52], [0.54, 9.7, 6.12], [2.2, 4.98, 6.34], [5.64, 3.33, 6.05], [6.52, 2.31, 4.06], [3.58, 6.97, 5.35], [8.55, 5.42, 2.37], [1.72, 9.17, 9.44], [8.19, 5.88, 6.71], [6.44, 9.37, 6.96]]}}, "density": {"method": "The volume that VASP's r²SCAN gave after the learned potential's quench.", "known_error": "Against 31 measured amorphous metals it was 3% high on average, and its root-mean-square error in a change was 9%.", "g_per_cm3": 8.17}}